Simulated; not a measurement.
{"formula": "TiMnAl6", "space_group": "P4/mmm", "property": "relaxed structure and formation energy", "method": {"name": "r²SCAN", "program": "dft", "known_error": "On magnetic metals in our tests, it missed measured formation enthalpies by 0.08 eV per atom and volumes by 2% on average. Its competing phases and elements may have used any of our builds. Put on one zero, their energies agreed within 0.13 meV per atom in nine of ten, but about one magnetic run in fifty ended in another state."}, "notes": ["A learned potential took the relaxation's first steps, and DFT finished it. No distortion of lower symmetry was looked for, except any that an order of spins or orbitals brings, so the crystal may be unstable against one.", "The hull is built from a list of measured and predicted phases of these elements, in the same method. Most of those were relaxed by a learned potential and then loosely by DFT, which in a few left the potential's cell as it was.", "In our tests the cohesive energies of 22 transition metals missed by 0.4 eV per atom on average, and a compound carries its elements' errors in proportion.", "The states at the Fermi level are averaged over about 0.1 eV.", "A label such as Al1 counts that element's sites, in the structure's order.", "The formation energy is relative to ω-Ti (lower in r²SCAN than its usual form), antiferromagnetic δ-Mn (lower in r²SCAN than its usual form) and fcc Al.", "Our list of phases has no other structure of this formula, so none was compared.", "r²SCAN can give a metal moments that are too large, or that the real one lacks, and can choose the wrong order."], "values": {"formation_energy_eV_per_atom": -0.347, "energy_above_hull_meV_per_atom": 0, "cohesive_energy_eV_per_atom": 4.03, "band_gap_eV": 0.0, "states_at_fermi_level_per_eV_per_atom": 0.27, "unenhanced_sommerfeld_coefficient_mJ_per_K2_per_mol_of_atoms": 0.64, "density_g_per_cm3": 3.7, "volume_Å3_per_atom": 14.86, "magnetic_order": "antiferromagnetic", "kind_of_order_is_decided_in_this_method": true, "net_moment_μB_per_formula_unit": 0.0, "dimensions_of_bonding": 3, "is_polar": false, "nearest_neighbours_Å": {"Al–Al": 2.7, "Mn–Al": 2.7, "Ti–Al": 2.7}, "neighbours": {"Ti": "12 Al (4 at 2.70 and 8 at 2.84 Å) [cuboctahedron]", "Mn": "12 Al (4 at 2.70 and 8 at 2.75 Å) [cuboctahedron]", "Al1": "4 Mn at 2.70 Å and 8 Al at 2.75 Å [cuboctahedron]", "Al2": "4 Ti at 2.70 Å and 8 Al at 2.84 Å [cuboctahedron]", "Al3": "8 Al (4 at 2.70, 2 at 2.75 and 2 at 2.84 Å), 2 Mn at 2.75 Å and 2 Ti at 2.84 Å [cuboctahedron]"}, "shortest_distances_of_other_pairs_Å": {"Ti–Ti": 3.81, "Mn–Mn": 3.81}, "lowest_mixture_of_other_formulas": [{"formula": "TiAl3", "space_group": "I4/mmm", "share_of_atoms": 0.5, "formation_energy_eV_per_atom": -0.44}, {"formula": "Mn3Al10", "space_group": "P6_3/mmc", "share_of_atoms": 0.433, "formation_energy_eV_per_atom": -0.214, "structure_is_from": "the Materials Project"}, {"formula": "Mn3Al5", "space_group": "I4/mmm", "share_of_atoms": 0.067, "formation_energy_eV_per_atom": -0.283, "structure_is_from": "Alexandria"}], "energy_above_that_mixture_meV_per_atom": -16}, "structure": {"cell": {"a": 3.811, "c": 8.181}, "sites": [["Ti", "1a", 0, 0, 0], ["Mn", "1d", 0.5, 0.5, 0.5], ["Al", "1b", 0, 0, 0.5], ["Al", "1c", 0.5, 0.5, 0], ["Al", "4i", 0, 0.5, 0.2574]], "relaxed_in": "r²SCAN", "before_relaxation": {"source": "a guess, made by putting other elements into another crystal's structure, and relaxing or resizing it with learned potentials", "space_group": "P4/mmm", "cell": {"a": 3.801, "c": 8.255}, "sites": [["Ti", "1a", 0, 0, 0], ["Mn", "1d", 0.5, 0.5, 0.5], ["Al", "1b", 0, 0, 0.5], ["Al", "1c", 0.5, 0.5, 0], ["Al", "4i", 0, 0.5, 0.2563]]}}, "notes_on_the_results": {"notes": ["The relaxed crystal is itself among the listed phases, one built by analogy with a form of TiMoAl₆."]}, "run_times": {"relaxation_and_ground_state": ["The learned potential PET-OMat, first guess at the structure, which DFT may not use (8 atoms): 7 s on 4 vCPUs (AMD EPYC).", "r²SCAN single point, 4 runs (8 atoms, spin-polarised): from 11 s (72 k-points) to 18 s (392 k-points, light settings) on 4 vCPUs (AMD EPYC), summing to 63 s.", "r²SCAN relaxation (8 atoms, 294 k-points, spin-polarised, 6 steps): 9 s on 16 vCPUs (AMD EPYC).", "r²SCAN single point, 10 runs: from 6 s (8 atoms, 384 k-points, light settings) to 15 s (8 atoms, 784 k-points, spin-polarised) on 4 vCPUs (AMD EPYC), summing to 1.9 min.", "r²SCAN single point, 7 runs (spin-polarised): from 6 s (16 atoms, 200 k-points, light settings) to 13 s (32 atoms, 100 k-points, light settings) on 16 vCPUs (AMD EPYC), summing to 62 s.", "r²SCAN single point with band energies (16 atoms, 392 k-points, bands at 111 k-points, spin-polarised): 16 s on 16 vCPUs (AMD EPYC).", "Together these used 35 vCPU-minutes."]}}